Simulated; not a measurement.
{"series": "Cr in elemental metals, on the host's site", "what_changes": "the host", "about": "These values are gathered from the members' own records, and the series may have further members that aren't given here. A pair of members is compared in the methods that have both. The methods disagree on it if two put it in opposite orders, each by more than any stated margin, and it's otherwise too close to tell if one is within that margin. Signs are counted likewise. A percentage is null where the mean size is within the margin. Agreement between methods doesn't show that they're right.", "quantities": [{"quantity": "the solution energy from the guest's element, with the replaced atom going to its own pure element, in eV", "methods_and_checks": [{"for": ["Ti", "Zr", "Nb", "Hf", "Ta", "β-Ta", "β-W", "Re", "Os", "Au"], "about": "Calculated in the DFT code at 0 K, at r²SCAN's structures, which began from a learned potential's search. The other methods are single points. These solution energies haven't been checked against measurements."}, {"for": ["V", "fcc Co", "Pd"], "about": "The other methods are single points. These solution energies haven't been checked against measurements."}], "members": [{"member": "Ti", "r²SCAN": 0.6, "PBEsol": 0.95, "RPBE": 0.72, "optB86b-vdW": 0.87}, {"member": "V"}, {"member": "fcc Co"}, {"member": "Zr", "r²SCAN": 0.8, "PBEsol": 1.33, "RPBE": 0.96, "optB86b-vdW": 1.21}, {"member": "Nb", "r²SCAN": 0.51, "PBEsol": 0.6, "RPBE": 0.5, "optB86b-vdW": 0.58}, {"member": "Pd"}, {"member": "Hf", "r²SCAN": 0.82, "PBEsol": 1.32, "RPBE": 0.97, "optB86b-vdW": 1.21}, {"member": "Ta", "r²SCAN": 0.65, "PBEsol": 0.45, "RPBE": 0.38, "optB86b-vdW": 0.42}, {"member": "β-Ta", "r²SCAN": 0.36, "PBEsol": 0.09, "RPBE": 0.09, "optB86b-vdW": 0.1}, {"member": "β-W", "r²SCAN": 0.57, "PBEsol": 0.27, "RPBE": 0.29, "optB86b-vdW": 0.29}, {"member": "Re", "r²SCAN": 0.82, "PBEsol": 0.65, "RPBE": 0.62, "optB86b-vdW": 0.63}, {"member": "Os", "r²SCAN": 0.07, "PBEsol": -0.22, "RPBE": -0.21, "optB86b-vdW": -0.24}, {"member": "Au", "r²SCAN": -0.3, "PBEsol": 0.25, "RPBE": -0.01, "optB86b-vdW": 0.19}]}, {"quantity": "the migration barrier of the guest and a vacancy as a pair, along the easiest direction, in eV", "methods_and_checks": [{"for": ["V", "fcc Co", "Pd"], "about": "The other methods are single points. In metals, solutes' activation energies by vacancies were on average 6% off the measured ones, and their differences 74%. That misses our mark for the differences."}, {"for": ["Zr", "Hf", "β-W", "Re", "Os", "Au"], "about": "Calculated in the DFT code at 0 K, at r²SCAN's structures, which began from a learned potential's search. The other methods are single points. In metals, solutes' activation energies by vacancies were on average 6% off the measured ones, and their differences 74%. That misses our mark for the differences."}], "members": [{"member": "V"}, {"member": "fcc Co"}, {"member": "Zr", "r²SCAN": 0.81, "PBEsol": 0.79, "RPBE": 0.74, "optB86b-vdW": 0.76}, {"member": "Pd"}, {"member": "Hf", "r²SCAN": 0.85, "PBEsol": 0.82, "RPBE": 0.75, "optB86b-vdW": 0.79}, {"member": "β-W", "r²SCAN": 2.86, "PBEsol": 2.68, "RPBE": 2.62, "optB86b-vdW": 2.6}, {"member": "Re", "r²SCAN": 1.58, "PBEsol": 1.52, "RPBE": 1.4, "optB86b-vdW": 1.47}, {"member": "Os", "r²SCAN": 3.01, "PBEsol": 3.05, "RPBE": 2.82, "optB86b-vdW": 2.9}, {"member": "Au", "r²SCAN": 0.81, "PBEsol": 1.02, "RPBE": 0.81, "optB86b-vdW": 0.92}]}, {"quantity": "the activation energy with equilibrium vacancies, in eV", "methods_and_checks": [{"for": ["V", "fcc Co", "Pd"], "about": "The other methods are single points. In metals, solutes' activation energies by vacancies were on average 6% off the measured ones, and their differences 74%. That misses our mark for the differences."}, {"for": ["Zr", "Hf", "β-W", "Re", "Os", "Au"], "about": "Calculated in the DFT code at 0 K, at r²SCAN's structures, which began from a learned potential's search. The other methods are single points. In metals, solutes' activation energies by vacancies were on average 6% off the measured ones, and their differences 74%. That misses our mark for the differences."}], "members": [{"member": "V"}, {"member": "fcc Co"}, {"member": "Zr", "r²SCAN": 3.06, "PBEsol": 2.97, "RPBE": 2.79, "optB86b-vdW": 2.93}, {"member": "Pd"}, {"member": "Hf", "r²SCAN": 3.34, "PBEsol": 3.18, "RPBE": 3.01, "optB86b-vdW": 3.12}, {"member": "β-W", "r²SCAN": 6.62, "PBEsol": 6.47, "RPBE": 6.1, "optB86b-vdW": 6.24}, {"member": "Re", "r²SCAN": 4.72, "PBEsol": 4.92, "RPBE": 4.44, "optB86b-vdW": 4.72}, {"member": "Os", "r²SCAN": 6.3, "PBEsol": 6.57, "RPBE": 5.93, "optB86b-vdW": 6.25}, {"member": "Au", "r²SCAN": 1.23, "PBEsol": 1.68, "RPBE": 1.09, "optB86b-vdW": 1.52}]}, {"quantity": "the binding energy of the lowest pair of the guest and a vacancy, positive where they attract, in eV", "methods_and_checks": [{"for": ["V", "fcc Co", "Pd"], "about": "The other methods are single points. In metals, solutes' activation energies by vacancies were on average 6% off the measured ones, and their differences 74%. That misses our mark for the differences."}, {"for": ["Zr", "Hf", "β-W", "Re", "Os", "Au"], "about": "Calculated in the DFT code at 0 K, at r²SCAN's structures, which began from a learned potential's search. The other methods are single points. In metals, solutes' activation energies by vacancies were on average 6% off the measured ones, and their differences 74%. That misses our mark for the differences."}], "members": [{"member": "V"}, {"member": "fcc Co"}, {"member": "Zr", "r²SCAN": 0.04, "PBEsol": 0.0, "RPBE": 0.0, "optB86b-vdW": 0.0}, {"member": "Pd"}, {"member": "Hf", "r²SCAN": 0.03, "PBEsol": -0.01, "RPBE": -0.02, "optB86b-vdW": -0.01}, {"member": "β-W", "r²SCAN": 0.01, "PBEsol": -0.04, "RPBE": -0.01, "optB86b-vdW": -0.03}, {"member": "Re", "r²SCAN": 0.12, "PBEsol": 0.09, "RPBE": 0.09, "optB86b-vdW": 0.08}, {"member": "Os", "r²SCAN": -0.03, "PBEsol": -0.04, "RPBE": -0.04, "optB86b-vdW": -0.05}, {"member": "Au", "r²SCAN": 0.01, "PBEsol": 0.01, "RPBE": 0.01, "optB86b-vdW": 0.02}]}]}